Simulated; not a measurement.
{"formula": "MgSe2O5", "space_group": "Pbcn", "property": "point defect", "of": {"defect": "S on O's site", "site": ["O", "4c", 0, 0.4315, 0.25]}, "method": {"name": "DD-RSH-CAM supercell at one k-point, with the atoms held where r²SCAN left them after a search in PBEsol, and corrected for its size", "program": "VASP 6.6.1, with our DFT code for the band gap and the permittivities, and pydefect 0.10.1 for the correction", "known_error": "This sort of defect wasn't checked systematically, but donors' levels deeper than 0.1 eV were 0.4 eV from measured ones on average, and anion vacancies' 0.2 eV."}, "notes": ["An electron that might trap itself beside it wasn't sought. Only the nearest neighbours are listed, so longer bonds may be left out.", "In our tests on nine oxides of Zn, Cd or main-group metals, DD-RSH-CAM's gap was always wider than the measured one, by 0.7 eV on average. So this gap may be too wide, and levels may lie nearer one edge or both than is given.", "The remaining notes are on the crystal's structure and ground state.", "The gap in r²SCAN is typically 20 to 30% too narrow, by our tests."], "caution": "Some of these results are doubtful; see the notes after them.", "values": {"host_band_gap_eV": 5.83, "stable_charges": null, "transition_levels": [{"charges": "+2/0", "above_valence_band_eV": null, "below_conduction_band_eV": null}, {"charges": "0/-2", "above_valence_band_eV": null, "below_conduction_band_eV": null}]}, "structure": {"cell": {"a": 6.825, "b": 10.39, "c": 6.044}, "sites": [["Mg", "4c", 0, 0.0601, 0.25], ["Se", "8d", 0.1329, 0.3456, 0.0304], ["O", "4c", 0, 0.4315, 0.25], ["O", "8d", 0.1576, 0.0679, 0.5477], ["O", "8d", 0.1912, 0.2086, 0.1572]], "relaxed_in": "r²SCAN", "starting_structure": "a calculated one from the Materials Project"}, "ground_state": {"method": "r²SCAN", "program": "our DFT code", "energy_above_hull_meV_per_atom": 0, "magnetic_order": "none"}, "notes_on_the_results": {"notes": ["Charges from +4 to −2 were calculated, in a supercell of 128 atoms whose images lie 12.4 Å apart. There, at one mean-value k-point, away from Γ, VASP relaxed 26 defect structures with PBEsol, and then, with r²SCAN, the best at each charge that the defect held. A relaxation stops, often at its first step in the second functional, once it is predicted to gain under 4 meV more in the first or 8 meV in the second, and that gain is counted. One that runs out of steps may have up to 50 meV left. The size correction (after Kumagai and Oba) uses a static permittivity of 6.8 to 11.4 by axis. Of three sites it is on the one that is lowest at a charge of 0, by 0.31 and 0.88 eV in PBEsol. Its other charges were started only there, and on another site its levels may differ.", "VASP then ran DD-RSH-CAM on six of the defect's structures and on the perfect cell, with the atoms held. Those are the states that were stable in r²SCAN or might become so, and the hybrid hasn't tested any other charge. The valence-band top is the perfect cell's highest level, moved by r²SCAN's step from its k-point to the true top, and the gap of 5.8 eV is DD-RSH-CAM's by our DFT code. DD-RSH-CAM's share of exact exchange falls from 100% at short range to 29% at long range, which is the inverse of the crystal's electronic permittivity, and is half way between at 0.4 Å.", "The study in r²SCAN has these doubts. At a charge of +1 no opposite charge draws the hole, and the perfect crystal may trap one about as deeply, as it did in about half of our other such cases. So that charge's energy and levels aren't settled. At a charge of −2, but for the move of the conduction-band bottom to HSE06's, electrons are bound hardly more deeply than in the perfect crystal, if at all, and may lie on the host. So that charge isn't counted. Whether a charge more positive than 0 is stable isn't known, since that turns on an energy that this method can't give. Whether a charge more negative than 0 is stable isn't known, since that turns on an energy that this method can't give. The hybrid ran only on its structures, so a level beside a charge of +1 and −2 isn't settled here either.", "As the Fermi level rises through the gap, the defect's charge seems to go from +2 to 0, then −2. (+2/0) isn't settled, and came out 0.95 eV above the valence-band top and 4.88 eV below the conduction-band bottom. It takes more than one electron at once (negative U), and there the charge +1 lies 0.12 eV higher. (0/−2) isn't settled, and came out 4.51 eV above the valence-band top and 1.32 eV below the conduction-band bottom. It takes more than one electron at once (negative U), and there the charge −1 lies 0.24 eV higher.", "Counting from the valence-band top, the study from r²SCAN's energies, in HSE06's gap of 4.4 eV, has (+2/+1) unsettled at 0.07 eV; (+1/0) at 0.60 eV; (0/−2) at 3.39 eV. That puts (+1/0) 3.80 eV and (0/−2) 1.01 eV below HSE06's conduction-band bottom. That study's energy at a charge of +1 isn't plain r²SCAN's, whose self-interaction tends to spread a carrier. The trapped hole's energy is taken from its orbital, as calculated in the same structure without that carrier. Not all of that study's levels are settled.", "At a charge of 0, it has 2 Se at 2.25 Å, where O had 2 Se at 1.84 Å, and lies 0.3 Å off the site. At a charge of −2, it has 1 Se at 2.10 Å, where O had 2 Se at 1.84 Å (of which 1 Se is now 3.00 Å away), and lies 0.4 Å off the site, and one Se atom has moved 1.1 Å away from the defect's site. At a charge of +2, it has 1 O at 1.73 Å, where O had 2 Se at 1.84 Å (of which 2 Se are now 2.33 to 2.55 Å away), and lies 0.4 Å off the site.", "At a charge of −2, DD-RSH-CAM leaves a force of 1.9 eV/Å, net of any in the perfect cell, on an atom, so that state might gain up to some tenths of an eV by relaxing. With self-interaction taken out, the study in r²SCAN traps a hole 0.60 eV from the valence-band top, at a charge of +1. Methods can differ by half an eV or more on such a carrier, even on one structure."]}, "run_times": {"this_property": ["Our DFT code, r²SCAN DFPT permittivity and Born charges with their ground state (32 atoms, 24 k-points, further k-points of its own for the field's response): 32 s on 16 vCPUs (AMD EPYC).", "Our DFT code, RPA@r²SCAN dielectric matrix at one q-point with its ground state (32 atoms, 2 k-points, 1,788 empty bands, 150 eV screening cutoff): 86 s on 16 vCPUs (AMD EPYC).", "Our DFT code, DD-RSH-CAM single point (32 atoms, 18 k-points): 2.7 min on 16 vCPUs (AMD EPYC).", "Our DFT code, DD-RSH-CAM's screened stand-in single point with band energies (32 atoms, 18 k-points, bands at 1 k-point): 2.6 min on 16 vCPUs (AMD EPYC).", "Our DFT code, r²SCAN single point (32 atoms, 24 k-points): 16 s on 4 vCPUs (AMD EPYC).", "Our DFT code, HSE06 single point with band energies (32 atoms, 18 k-points, bands at 1 k-point): 92 s on 16 vCPUs (AMD EPYC).", "Our DFT code, r²SCAN single point with band energies (32 atoms, 75 k-points, bands at 4 k-points): 11 s on 16 vCPUs (AMD EPYC).", "Our DFT code, r²SCAN DFPT Γ-point phonons, permittivity and Born charges with their ground state (32 atoms, 24 k-points, further k-points of its own for the field's response): 2.1 min on 16 vCPUs (AMD EPYC).", "pydefect, finite-size charge corrections, 35 runs: 2 to 6 s each on 4 vCPUs (AMD EPYC), summing to 87 s.", "Its runs, timed or not, include those on the perfect crystal, and the semilocal search for the defect's structures."]}}